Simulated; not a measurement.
{"material": "amorphous Si₇₆Na₂₄ oxide", "nominal_atomic_percent": {"Na": 9.09, "O": 62.12, "Si": 28.79}, "how_its_cells_were_made": "The learned potential PET-MAD-S 1.6 cooled 6 melts of about 100 atoms (starting temperature 3600 to 4400 K) at 79 to 96 K/ps, with its pressure corrected to DFT's, to 45% of their starting temperature, and then to 300 K in a few ps. VASP, in r²SCAN+rVV10 without spin, then relaxed each glass's atoms and volume at 0 K. Springs kept the hot anions from pairing. So fast a quench leaves more disorder than a real glass has, and the composition may really crystallise or unmix.", "cell": "Number 3 of 6. One cell's values scatter about the glass's.", "atoms_in_the_cell": {"Na": 10, "O": 63, "Si": 29}, "structure": {"method": "A learned potential's quench, last relaxed in r²SCAN+rVV10 by our DFT code.", "cubic_cell_side_angstrom": 11.136, "positions_angstrom": {"Na": [[2.06, 0.89, 1.58], [9.74, 6.64, 5.68], [7.48, 9.54, 8.64], [8.38, 2.39, 1.81], [6.14, 3.07, 10.21], [7.51, 10.12, 0.97], [1.31, 2.54, 10.23], [3.28, 5.5, 10.07], [11.13, 3.36, 6.8], [0.7, 8.93, 3.21]], "O": [[0.8, 6.0, 8.37], [9.27, 5.81, 8.38], [0.57, 7.27, 4.74], [3.93, 7.42, 10.91], [8.32, 3.06, 10.7], [3.76, 3.2, 4.37], [2.86, 0.82, 5.17], [0.69, 0.03, 3.06], [10.4, 1.48, 9.95], [6.36, 7.65, 0.98], [10.45, 7.06, 1.87], [5.48, 1.19, 4.84], [9.35, 0.58, 3.9], [4.35, 1.94, 7.25], [5.78, 5.19, 0.24], [7.32, 10.29, 4.75], [2.85, 5.67, 4.85], [0.33, 10.3, 10.34], [0.28, 1.41, 5.36], [2.34, 7.38, 6.74], [9.04, 2.73, 8.1], [10.2, 10.71, 8.12], [4.77, 9.86, 4.47], [1.78, 1.55, 7.53], [6.69, 1.53, 8.29], [1.14, 10.34, 6.49], [5.36, 9.7, 11.03], [1.14, 4.62, 3.05], [1.8, 8.38, 9.15], [4.49, 1.04, 0.27], [10.74, 2.53, 3.09], [1.42, 5.65, 0.71], [7.18, 5.61, 5.2], [1.18, 8.31, 0.61], [10.48, 4.44, 5.08], [11.0, 8.26, 7.41], [2.53, 3.77, 6.62], [2.79, 10.27, 10.82], [4.56, 0.04, 9.03], [5.63, 7.46, 4.04], [8.29, 5.92, 0.79], [6.82, 5.29, 7.81], [10.62, 6.66, 10.47], [6.62, 0.76, 1.93], [3.11, 3.31, 9.2], [8.16, 6.86, 3.23], [8.37, 0.9, 6.35], [2.0, 3.04, 1.05], [10.68, 4.02, 9.62], [3.61, 4.98, 1.89], [9.75, 9.86, 5.71], [5.71, 10.72, 6.81], [6.1, 5.18, 2.85], [4.92, 4.69, 6.16], [8.74, 10.47, 10.3], [5.44, 3.04, 1.52], [4.33, 8.79, 2.11], [7.15, 3.21, 6.28], [2.97, 8.1, 4.21], [7.2, 6.87, 9.76], [9.62, 4.68, 2.58], [4.0, 1.17, 2.76], [7.87, 7.79, 7.34]], "Si": [[10.82, 4.1, 3.59], [10.8, 9.79, 6.95], [10.6, 5.61, 9.24], [10.92, 1.08, 3.79], [4.3, 10.81, 10.57], [9.13, 6.13, 2.14], [2.98, 2.69, 7.77], [6.91, 6.39, 0.12], [5.23, 1.43, 1.69], [10.11, 10.99, 9.74], [1.55, 0.73, 6.12], [7.79, 6.54, 8.26], [3.99, 1.6, 4.32], [7.83, 2.12, 7.24], [9.49, 2.83, 9.7], [0.39, 6.89, 0.65], [1.24, 7.52, 7.9], [6.73, 6.32, 3.82], [2.07, 7.07, 5.13], [6.51, 4.7, 6.35], [5.3, 0.79, 7.82], [5.85, 10.78, 5.18], [4.87, 8.29, 0.65], [5.15, 4.61, 1.67], [4.43, 8.5, 3.69], [3.5, 4.37, 5.47], [1.55, 9.27, 10.48], [2.03, 4.45, 1.71], [8.71, 10.98, 5.18]]}}, "density": {"method": "The volume that VASP's r²SCAN+rVV10 gave after the learned potential's quench.", "known_error": "It was 4% from the measured density (root mean square) in 45 oxide glasses and dense films.", "g_per_cm3": 2.47}, "thermal_conductivity": {"method": "Calculated by the harmonic theory of Allen and Feldman, in r²SCAN+rVV10 without spin, by our plane-wave PAW DFT code. That relaxed the cell's atoms again at its volume, to 0.003 eV/Å, and found its force constants by perturbation theory, at 500 eV and Γ. They were interpolated to 4×4×4 wavevectors, with the long-ranged forces of the Born charges. A mode's diffusivity sums its couplings to the others by the heat flux, and we gave that sum's delta function a Gaussian's standard deviation of 1.3 meV, which is four spacings of the lower half of the modes. The modes have Bose–Einstein statistics, and the structure is frozen at every temperature. Anharmonicity, the long free paths of sound waves, any electrons' heat and a film's interfaces are left out.", "known_error": "It usually reads low, and it failed its check on films. For about 55 bulk oxide glasses at room temperature, it gave a median 0.8 of the measured value, and 0.65 to 1.1 for eight in ten. About a quarter of those were measured as diffusivities, which we multiplied by our own heat capacities. For 19 oxide and nitride films the median was 0.8 too, but that range was 0.5 to 1.6, and it predicted the changes between one laboratory's films no better than assuming none. In–Zn and In–Ga–Zn oxides read 0.45 to 0.75, and no oxide of Hf or Zr could be checked. Other temperatures are nearly unchecked, and the cold values can be much lower still, as Si₃N₄'s was at 100 K.", "at_300_k_w_per_m_k": 0.899, "along_x_y_and_z_at_300_k_w_per_m_k": [0.928, 0.947, 0.82], "by_temperature_w_per_m_k": {"100 K": 0.457, "150 K": 0.63, "200 K": 0.749, "250 K": 0.834, "300 K": 0.899, "400 K": 0.988, "500 K": 1.05, "600 K": 1.08}}, "dielectric_response": {"method": "Perturbation theory in r²SCAN+rVV10 by our DFT code, on a shifted 2×2×2 mesh, with the ions' part from the harmonic modes at Γ. One soft mode can dominate that part in a cell.", "known_error": "These weren't themselves checked against measurements. In 356 oxide cells both constants were a median 2% above those of a method in VASP, whose static constant erred by about 25% against measured oxides. That one was 1.6 to 1.8 times too high for five of nine films with much La or Zr, and only 0.4 to 0.6 of the four highest measured constants, those of Nb₂O₅, SrTa₂O₆, LaLuO₃ and a bismuth borate.", "electronic_dielectric_constant": 2.29, "static_dielectric_constant": 5.97, "mean_born_charges_e": {"Na": 1.1, "O": -1.63, "Si": 3.16}}, "run_times": ["r²SCAN+rVV10 relaxation, perturbation theory with a field and Allen–Feldman sums in our DFT code (102 atoms): 468 s on 16 vCPUs (AMD EPYC)."]}